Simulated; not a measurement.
{"formula": "CaO", "space_group": "Fm-3m", "property": "the optical frequencies, with the atoms that move in each", "method": {"name": "lattice dynamics at Γ, starting from the crystal as relaxed in HSE06+D3", "program": "our DFT code", "run_in": "HSE06+D3", "as_run": ["Our DFT code calculated the vibrations at Γ by perturbation theory in HSE06+D3, for the relaxed crystal."], "in_general": "The harmonic frequencies at the zone centre of the primitive cell are calculated in the ground state's own method and magnetic order, for a metal or an insulator. They leave out the longitudinal shift, anharmonicity and the rest of the zone, so they can't show that a crystal is stable. Against 15 or more crystals' measurements, r²SCAN's and HSE06's highest frequency was typically 2 or 3% off, more if soft. Our DFT code gives the force constants, or VASP the forces on displaced atoms, from which our own scripts take them. The scripts impose the crystal's symmetry and the acoustic sum rule, and find the modes."}, "notes": ["Our DFT code calculated the vibrations at Γ by perturbation theory in HSE06+D3, for the relaxed crystal."], "structure": {"cell": {"a": 4.738}, "sites": [["Ca", "4a", 0, 0, 0], ["O", "4b", 0.5, 0.5, 0.5]], "relaxed_in": "HSE06+D3", "starting_structure": "a measured one from the Crystallography Open Database"}, "values": {"lowest_optical_vibration_at_Γ_in_cm⁻¹": 305, "highest_vibration_at_Γ_without_the_longitudinal_shift_in_cm⁻¹": 305}, "notes_on_the_results": {"notes": ["Optical vibrations at Γ in cm⁻¹: 305 (×3). Its kinetic energy is 71% O and 29% Ca. In a polar crystal these are the transverse frequencies.", "Each element's frequency in cm⁻¹, if one of its atoms moved in every primitive cell, all in step, with the other atoms held, as a root mean square over sites and directions: Ca 163 and O 258. That leaves out the forces between an atom and its own copies, the nearest 3.4 Å away, so an atom that moved alone could be far faster. The root mean square of all the frequencies at Γ, with the three acoustic ones as zero, is 216 cm⁻¹."]}, "run_times": {"this_calculation": ["Our DFT code, HSE06+D3 DFPT Γ-point phonons with their ground state (2 atoms, 7×7×7 k-mesh): 11 s on 16 vCPUs (Intel Xeon)."]}}